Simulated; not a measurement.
{"material": "Sc(0001) on IrO₂(100) (rutile structure)", "family": "metal films on ceramics with which they would react", "design": {"metal": "Sc(0001)", "substrate": "IrO2(100)"}, "interface": "Sc(0001) on IrO₂(100) (rutile structure)", "metal_structure": "hcp", "model": "A clean film on a clean face, at 0 K. It is strained to a common cell with at least six of its atoms to a layer, and never to a smaller one or a multiple of that, even where the two lattices match, so it usually meets the face at many different sites. The work of adhesion is the work to part them, or twice the metal's surface energy if that is less. The contact angle follows from it by the Young–Dupré equation.", "method": "r²SCAN+rVV10 with PAW at 450 eV, in the DFT code. The learned potential PET-MAD searched for the face's reconstruction and the film's placing, and DFT relaxed the lowest that it found, with the ceramic's lower half held and the film's outer layers rigid. There is no dipole correction. Each material's crystal and surface energy, and an insulator's band edges, were calculated once beforehand, and aren't among this design's timed runs.", "check_against_measurements": {"summary": "This method failed its check. On 45 pairs that would react, changes in the work of adhesion were 1.3 J/m² from those of liquid drops, mostly read at second hand, where 0.45 was allowed and predicting none gives 0.94. Under half of the large changes had the right sign. The drops' works were divided by 0.78, for temperature. A real drop lies on the products of its reaction, while this film lies on the unreacted crystal. The angle was not scored, and the height and any barrier are unchecked.", "properties": {}}, "known_limit": "The work to part is the strained film's, while the metal's surface energy is the unstrained one. The contact angle, the cap on the work of adhesion and any interface energy therefore mix the two, and may be biased where the strain changes the film's area by over 5%, as it does in this cell. The size of that bias wasn't calculated. There is no Hubbard U, and no spin unless the metal is a magnet, so the oxide's metal ions at the cut face may be poorly described.", "caution": "Some of these results are doubtful; see the notes after them.", "work_of_adhesion_J_per_m2": 3.0, "work_to_part_J_per_m2": 11.53, "work_to_part_before_sides_relax_J_per_m2": 21.42, "work_to_part_by_PET_MAD_J_per_m2": 9.0, "given_back_as_sides_relax_J_per_m2": {"film": 2.76, "ceramic": 7.13}, "contact_angle_degrees": 0, "metal_surface_energy_J_per_m2": 1.5, "ceramic_surface_energy_mean_of_both_faces_J_per_m2": 2.69, "first_layer_above_highest_ceramic_atom_angstrom": -3.1, "first_layer_to_nearest_ceramic_atom": {"Sc–O": {"least_angstrom": 1.94, "mean_angstrom": 2.02, "film_atoms": 11, "film_atoms_near_the_least": 11, "near_means_within_angstrom": 0.35}, "Sc–Ir": {"least_angstrom": 2.45, "mean_angstrom": 2.6, "film_atoms": 11, "film_atoms_near_the_least": 10, "near_means_within_angstrom": 0.35}}, "in_the_top_angstrom_of_a_cell_of_the_bare_face": "1 O and 1 Ir", "area_angstrom2": 98.9, "film_principal_strains": [0.003, -0.0601], "angle_as_laid_between_film_shortest_in_plane_bond_and_face_shortest_repeat_degrees": 23.0, "k_mesh": [5, 2, 1], "crystals": ["IrO₂ is indexed in P42/mnm, with a = 4.473 Å, c = 3.159 Å, as DFT relaxed it. It started from the Crystallography Open Database's entry 2101854, which PET-MAD relaxed first."], "structure_relaxed_by_PET_MAD": {"cell_angstrom": [[-4.473, 3.159, 0.0], [-8.946, -15.796, 0.0], [0.0, 0.0, 29.714]], "elements": ["O", "O", "O", "O", "O", "O", "O", "Ir", "Ir", "Ir", "Ir", "Ir", "Ir", "Ir", "O", "O", "O", "O", "O", "O", "O", "O", "O", "O", "O", "O", "O", "O", "Ir", "Ir", "Ir", "Ir", "Ir", "Ir", "Ir", "O", "O", "O", "O", "O", "O", "O", "O", "O", "O", "O", "O", "O", "O", "Ir", "Ir", "Ir", "Ir", "Ir", "Ir", "Ir", "O", "O", "O", "O", "O", "O", "O", "O", "O", "O", "O", "O", "O", "O", "Ir", "Ir", "Ir", "Ir", "Ir", "Ir", "Ir", "O", "O", "O", "O", "O", "O", "O", "Sc", "Sc", "Sc", "Sc", "Sc", "Sc", "Sc", "Sc", "Sc", "Sc", "Sc", "Sc", "Sc", "Sc", "Sc", "Sc", "Sc", "Sc", "Sc", "Sc", "Sc", "Sc", "Sc", "Sc", "Sc", "Sc", "Sc", "Sc", "Sc", "Sc", "Sc", "Sc", "Sc", "Sc", "Sc", "Sc", "Sc", "Sc", "Sc", "Sc", "Sc", "Sc", "Sc", "Sc"], "positions_angstrom": [[-11.896, -12.639, 5.5], [-7.423, -12.639, 5.5], [-7.423, -6.321, 5.5], [-7.423, -9.48, 5.5], [-7.423, -3.162, 5.5], [-2.95, -0.003, 5.5], [-2.95, -3.162, 5.5], [-11.215, -11.06, 6.424], [-6.742, -11.06, 6.424], [-6.742, -4.742, 6.424], [-6.742, -7.901, 6.424], [-6.742, -1.583, 6.424], [-2.269, 1.576, 6.424], [-2.269, -1.583, 6.424], [-10.27, -12.639, 7.242], [-10.27, -9.48, 7.242], [-5.797, -6.321, 7.242], [-5.797, -9.48, 7.242], [-5.797, -3.162, 7.242], [-1.324, -0.002, 7.242], [-5.797, -0.002, 7.242], [-12.495, -11.058, 7.863], [-8.022, -11.058, 7.863], [-8.022, -4.739, 7.863], [-8.022, -7.899, 7.863], [-3.548, -4.739, 7.863], [-3.548, 1.579, 7.863], [-3.548, -1.58, 7.863], [-8.946, -12.637, 8.658], [-8.946, -9.478, 8.658], [-4.473, -6.319, 8.658], [-8.946, -6.319, 8.658], [-4.473, -3.16, 8.658], [-4.473, 3.159, 8.658], [-4.473, -0.0, 8.658], [-9.802, -11.057, 9.526], [-9.802, -7.898, 9.526], [-5.329, -4.739, 9.526], [-5.329, -7.898, 9.526], [-5.329, -1.58, 9.526], [-9.802, -14.216, 9.526], [-5.329, 1.58, 9.526], [-12.09, -12.638, 10.147], [-7.625, -12.637, 10.172], [-7.642, -6.342, 10.145], [-7.622, -9.486, 10.17], [-7.646, -3.142, 10.141], [-3.165, 0.001, 10.163], [-3.139, -3.159, 10.13], [-11.135, -11.076, 10.937], [-6.649, -11.06, 10.951], [-6.709, -4.722, 10.874], [-6.659, -7.899, 10.941], [-6.679, -1.561, 10.979], [-2.157, 1.573, 10.925], [-2.196, -1.604, 10.939], [-10.086, -12.694, 11.768], [-10.102, -9.494, 11.821], [-5.67, -6.293, 11.763], [-5.626, -9.45, 11.838], [-5.758, -3.139, 11.722], [-1.236, -0.055, 11.765], [-5.747, 0.004, 11.78], [-12.254, -11.122, 12.803], [-7.704, -11.089, 12.859], [-7.699, -4.655, 13.035], [-7.668, -7.878, 12.971], [-3.324, -4.623, 12.908], [-3.051, 1.546, 12.78], [-3.411, -1.634, 12.52], [-7.708, -12.706, 14.147], [-7.588, -9.491, 14.25], [-3.28, -6.176, 14.326], [-7.512, -6.262, 14.38], [-3.575, -2.902, 14.071], [1.418, -0.1, 14.111], [-1.252, -1.263, 14.666], [-7.429, -11.119, 15.546], [-7.389, -7.938, 15.61], [-3.638, -4.483, 15.564], [-3.097, -7.804, 15.653], [-4.474, -1.116, 14.932], [-7.764, -14.321, 15.493], [-2.682, 1.643, 15.578], [-9.808, -11.157, 13.056], [-9.755, -7.867, 13.058], [-9.88, -14.528, 13.182], [-11.376, -9.696, 16.566], [-13.25, -15.812, 13.071], [-13.071, -12.953, 16.375], [-15.187, -16.447, 15.799], [-16.371, -12.969, 16.049], [-14.597, -20.263, 16.09], [-14.357, -20.364, 12.984], [-14.269, -23.571, 13.162], [-9.457, -11.704, 18.942], [-10.621, -8.828, 19.23], [-11.498, -14.414, 19.007], [-12.679, -11.391, 19.242], [-13.604, -16.97, 18.979], [-10.321, -17.3, 18.928], [-15.593, -19.592, 19.081], [-12.426, -19.853, 18.872], [-17.571, -22.219, 18.871], [-14.385, -22.411, 19.029], [-7.671, -9.458, 16.817], [-7.794, -11.054, 21.621], [-9.014, -8.182, 21.621], [-9.828, -13.638, 21.621], [-11.048, -10.766, 21.621], [-11.861, -16.223, 21.621], [-13.081, -13.351, 21.621], [-13.894, -18.808, 21.621], [-15.114, -15.936, 21.621], [-15.928, -21.392, 21.621], [-12.674, -21.68, 21.621], [-14.708, -24.264, 21.621], [-9.557, -11.819, 24.214], [-10.776, -8.948, 24.214], [-11.59, -14.404, 24.214], [-12.81, -11.532, 24.214], [-13.623, -16.989, 24.214], [-10.37, -17.276, 24.214], [-15.656, -19.574, 24.214], [-12.403, -19.861, 24.214], [-17.69, -22.158, 24.214], [-14.436, -22.446, 24.214], [-7.523, -9.235, 24.214]]}, "structure_relaxed_by_DFT": {"cell_angstrom": [[-4.473, 3.159, 0.0], [-8.946, -15.796, 0.0], [0.0, 0.0, 29.714]], "elements": ["O", "O", "O", "O", "O", "O", "O", "Ir", "Ir", "Ir", "Ir", "Ir", "Ir", "Ir", "O", "O", "O", "O", "O", "O", "O", "O", "O", "O", "O", "O", "O", "O", "Ir", "Ir", "Ir", "Ir", "Ir", "Ir", "Ir", "O", "O", "O", "O", "O", "O", "O", "O", "O", "O", "O", "O", "O", "O", "Ir", "Ir", "Ir", "Ir", "Ir", "Ir", "Ir", "O", "O", "O", "O", "O", "O", "O", "O", "O", "O", "O", "O", "O", "O", "Ir", "Ir", "Ir", "Ir", "Ir", "Ir", "Ir", "O", "O", "O", "O", "O", "O", "O", "Sc", "Sc", "Sc", "Sc", "Sc", "Sc", "Sc", "Sc", "Sc", "Sc", "Sc", "Sc", "Sc", "Sc", "Sc", "Sc", "Sc", "Sc", "Sc", "Sc", "Sc", "Sc", "Sc", "Sc", "Sc", "Sc", "Sc", "Sc", "Sc", "Sc", "Sc", "Sc", "Sc", "Sc", "Sc", "Sc", "Sc", "Sc", "Sc", "Sc", "Sc", "Sc", "Sc", "Sc"], "positions_angstrom": [[-11.896, -12.639, 5.5], [-7.423, -12.639, 5.5], [-7.423, -6.321, 5.5], [-7.423, -9.48, 5.5], [-7.423, -3.162, 5.5], [-2.95, -0.003, 5.5], [-2.95, -3.162, 5.5], [-11.215, -11.06, 6.424], [-6.742, -11.06, 6.424], [-6.742, -4.742, 6.424], [-6.742, -7.901, 6.424], [-6.742, -1.583, 6.424], [-2.269, 1.576, 6.424], [-2.269, -1.583, 6.424], [-10.27, -12.639, 7.242], [-10.27, -9.48, 7.242], [-5.797, -6.321, 7.242], [-5.797, -9.48, 7.242], [-5.797, -3.162, 7.242], [-1.324, -0.002, 7.242], [-5.797, -0.002, 7.242], [-12.495, -11.058, 7.863], [-8.022, -11.058, 7.863], [-8.022, -4.739, 7.863], [-8.022, -7.899, 7.863], [-3.548, -4.739, 7.863], [-3.548, 1.579, 7.863], [-3.548, -1.58, 7.863], [-8.946, -12.637, 8.658], [-8.946, -9.478, 8.658], [-4.473, -6.319, 8.658], [-8.946, -6.319, 8.658], [-4.473, -3.16, 8.658], [-4.473, 3.159, 8.658], [-4.473, -0.0, 8.658], [-9.802, -11.057, 9.526], [-9.802, -7.898, 9.526], [-5.329, -4.739, 9.526], [-5.329, -7.898, 9.526], [-5.329, -1.58, 9.526], [-9.802, -14.216, 9.526], [-5.329, 1.58, 9.526], [-12.138, -12.548, 10.166], [-7.636, -12.578, 10.145], [-7.674, -6.34, 10.223], [-7.635, -9.456, 10.17], [-7.675, -3.125, 10.353], [-3.2, -0.021, 10.253], [-3.124, -3.301, 10.341], [-11.159, -10.971, 10.882], [-6.676, -11.024, 10.929], [-6.838, -4.789, 11.175], [-6.652, -7.898, 10.953], [-6.395, -1.668, 11.12], [-2.197, 1.709, 10.889], [-2.14, -1.667, 11.061], [-10.086, -12.579, 11.678], [-10.097, -9.433, 11.778], [-5.67, -6.333, 11.914], [-5.642, -9.464, 11.9], [-5.628, -3.29, 12.066], [-1.342, 0.024, 11.845], [-5.586, -0.06, 12.07], [-12.084, -10.893, 12.81], [-7.822, -11.069, 12.739], [-7.75, -4.881, 13.135], [-7.615, -7.914, 12.997], [-2.986, -4.933, 13.074], [-2.982, 1.871, 13.125], [-3.335, -1.762, 12.826], [-7.618, -12.37, 14.244], [-7.696, -9.725, 14.229], [-3.111, -6.503, 14.506], [-7.495, -6.475, 14.429], [-3.241, -3.25, 14.247], [1.705, 0.137, 14.583], [0.851, -1.829, 16.415], [-5.365, -11.387, 16.873], [-7.362, -8.205, 15.65], [-3.243, -4.76, 15.668], [-2.843, -8.11, 15.937], [-3.839, -1.581, 15.287], [-7.506, -13.903, 15.757], [-0.849, 0.527, 14.633], [-9.91, -11.099, 13.026], [-9.664, -7.923, 13.032], [-9.612, -14.276, 12.88], [-9.988, -10.002, 15.747], [-12.573, -15.598, 12.289], [-9.735, -13.562, 15.685], [-14.313, -17.685, 13.61], [-15.232, -13.652, 15.301], [-14.204, -20.782, 15.283], [-13.306, -20.558, 11.393], [-14.298, -23.664, 13.219], [-8.88, -12.222, 18.349], [-9.949, -9.343, 18.515], [-11.0, -14.915, 18.244], [-12.039, -12.033, 17.45], [-13.16, -17.187, 17.265], [-9.83, -17.739, 18.246], [-15.403, -20.072, 17.908], [-12.09, -20.289, 17.672], [-17.141, -22.63, 16.94], [-14.049, -22.87, 18.167], [-6.822, -9.96, 16.671], [-7.385, -11.536, 20.73], [-8.604, -8.664, 20.73], [-9.418, -14.121, 20.73], [-10.638, -11.249, 20.73], [-11.451, -16.705, 20.73], [-12.671, -13.833, 20.73], [-13.484, -19.29, 20.73], [-14.704, -16.418, 20.73], [-15.518, -21.875, 20.73], [-12.264, -22.162, 20.73], [-14.298, -24.747, 20.73], [-9.147, -12.302, 23.322], [-10.367, -9.43, 23.322], [-11.18, -14.886, 23.322], [-12.4, -12.014, 23.322], [-13.213, -17.471, 23.322], [-9.96, -17.758, 23.322], [-15.246, -20.056, 23.322], [-11.993, -20.343, 23.322], [-17.28, -22.641, 23.322], [-14.026, -22.928, 23.322], [-7.113, -9.717, 23.322]]}, "work_of_adhesion_is_capped": "The calculated work to part is larger than the metal's own work of cohesion, so the work of adhesion is the latter. The work to part is the interface's, and a margin of under about 0.1 J/m² doesn't settle which would break first.", "notes_on_the_results": {"warnings": ["This interface has reacted: the film has pulled 1 Ir and 2 O out of place, breaking each one's shortest bond to the ceramic. So these works are not those of an intact interface.", "The first layer's atoms have moved sideways against one another by 1.6 Å in rms, so that layer has turned or rearranged under the rest of the film, and the results are for that structure. In PET-MAD this placing takes 9.00 J/m² to part, against a median of 8.19 for all 16.", "The first layer has been pulled out of shape. For 6 of its 11 Sc, the nearest atom of the film's other layers is 4.14 to 6.40 Å away, against 3.17 Å as it was laid. Parting the film just behind that layer wasn't calculated.", "The ceramic's top, from which the height is taken, is at its highest O, and 2.80 Å above the bare face's. Of the atoms in its outer 1 Å, 9 of 9 O have risen by 0.56 to 2.80 Å and 7 of 7 Ir have risen by 1.07 to 3.25 Å.", "Relaxed from where they part, the two sides would give 12.58 J/m². The work to part is less, since a side lies lower when it's relaxed as it was first made.", "In every placing that PET-MAD tried, some atom left its layer, so this interface is not abrupt.", "By PET-MAD's energies of known phases, these two would react, by 2.35 eV an atom. This is their contact before any new phase has grown."]}, "run_times": ["search of a film's placings with PET-MAD (128 atoms): 444 s on 16 vCPUs (AMD EPYC).", "r²SCAN+rVV10 relaxation of a slab, 12 runs (44 to 128 atoms): 65 to 5,001 s each on 16 vCPUs (AMD EPYC, Intel Xeon)."]}